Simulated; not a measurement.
{"material": "amorphous Si₂₁Ge₁₂Te₃₈Se₂₉", "nominal_atomic_percent": {"Ge": 12.0, "Se": 29.0, "Si": 21.0, "Te": 38.0}, "how_its_cells_were_made": "A learned potential (a NEP) cooled 6 melts of about 100 atoms (starting temperature 1200 K) at 0.7 K/ps, under 0.3 GPa, and another, PET-MAD, annealed them. VASP, in r²SCAN+rVV10 without spin, then relaxed each glass's atoms and volume at 0 K. The melts were cooled under a load, which was chosen to bring six trial glasses near their measured densities. So fast a quench leaves more disorder than a real glass has, and the composition may really crystallise or unmix.", "cell": "Number 3 of 6. One cell's values scatter about the glass's.", "atoms_in_the_cell": {"Ge": 12, "Se": 29, "Si": 21, "Te": 38}, "structure": {"method": "A learned potential's quench, last relaxed in r²SCAN+rVV10 by our DFT code.", "cubic_cell_side_angstrom": 14.922, "positions_angstrom": {"Ge": [[6.94, 7.45, 0.93], [6.25, 4.37, 13.89], [14.08, 1.72, 8.3], [4.67, 3.59, 8.49], [2.65, 6.0, 13.83], [13.78, 4.89, 0.01], [2.78, 2.28, 7.67], [1.31, 3.3, 5.94], [4.34, 12.9, 13.22], [9.91, 5.07, 14.73], [2.53, 8.86, 11.04], [8.37, 13.66, 5.95]], "Se": [[12.79, 11.39, 1.44], [12.9, 8.34, 3.2], [9.87, 10.77, 3.75], [2.36, 14.26, 3.51], [10.19, 12.69, 13.52], [0.64, 9.31, 0.58], [3.37, 5.52, 9.05], [0.33, 11.05, 4.16], [3.73, 12.15, 9.12], [8.75, 9.67, 12.51], [11.3, 6.64, 9.52], [9.21, 6.6, 6.25], [7.18, 11.38, 0.72], [7.16, 2.2, 14.13], [11.31, 9.64, 7.28], [10.0, 8.97, 0.76], [1.2, 12.82, 0.45], [10.1, 12.22, 10.02], [8.54, 8.86, 9.31], [14.45, 3.3, 13.29], [7.13, 5.83, 9.45], [1.69, 1.39, 0.25], [2.31, 10.88, 12.43], [9.93, 3.57, 8.46], [2.48, 8.01, 3.66], [13.51, 14.89, 1.83], [3.68, 11.05, 5.84], [3.6, 10.99, 2.24], [2.9, 14.31, 11.93]], "Si": [[10.62, 10.97, 11.98], [0.03, 14.74, 0.05], [8.43, 10.02, 2.11], [12.7, 1.86, 13.51], [9.38, 2.68, 14.39], [7.14, 6.06, 7.16], [9.61, 10.67, 8.44], [10.37, 1.51, 7.57], [2.58, 14.46, 1.25], [3.68, 1.03, 4.28], [2.67, 8.99, 1.59], [14.31, 9.97, 2.36], [5.14, 6.95, 9.14], [2.17, 12.49, 10.76], [2.47, 10.27, 4.09], [10.09, 7.84, 8.0], [11.85, 4.82, 8.28], [2.28, 11.13, 7.67], [11.41, 9.84, 2.34], [12.27, 1.63, 0.92], [8.21, 11.59, 13.59]], "Te": [[11.98, 6.43, 13.82], [9.29, 6.16, 2.14], [0.96, 7.1, 12.08], [6.58, 12.75, 11.97], [8.1, 5.95, 13.01], [1.1, 5.59, 1.05], [3.99, 0.24, 6.63], [5.97, 0.94, 3.13], [6.2, 3.86, 6.34], [12.12, 0.09, 8.75], [6.71, 8.7, 3.34], [12.53, 5.31, 5.86], [4.17, 8.13, 14.7], [0.33, 12.68, 7.31], [7.71, 11.36, 6.92], [10.61, 2.34, 12.21], [10.52, 1.81, 5.07], [13.71, 14.6, 12.79], [0.28, 5.72, 6.17], [9.88, 0.94, 1.2], [6.44, 13.38, 4.19], [12.75, 9.87, 12.13], [14.71, 12.13, 9.96], [1.39, 1.26, 9.6], [12.66, 3.81, 2.09], [8.16, 0.36, 7.97], [7.69, 4.04, 2.89], [5.1, 8.51, 11.11], [5.49, 7.94, 6.84], [5.65, 2.31, 10.51], [4.97, 14.11, 0.54], [1.63, 8.86, 8.58], [2.77, 3.3, 3.79], [14.35, 1.6, 5.72], [4.18, 4.06, 12.37], [10.62, 14.03, 4.65], [5.52, 5.16, 1.49], [13.79, 3.96, 9.56]]}}, "density": {"method": "The volume that VASP's r²SCAN+rVV10 gave after the learned potential's quench.", "known_error": "It was about 4% under the measured density in 32 chalcogenide glasses and films.", "g_per_cm3": 4.3}, "thermal_conductivity": {"method": "Calculated by the harmonic theory of Allen and Feldman, in r²SCAN+rVV10 without spin, by our plane-wave PAW DFT code. That relaxed the cell's atoms again at its volume, to 0.003 eV/Å, and found its force constants by perturbation theory, at 300 eV and Γ. They were interpolated to 4×4×4 wavevectors. The long-ranged forces of the Born charges are left out in this cell, where the filled and empty levels at that k-point, which may be a defect's, lie within 0.5 eV, and the levels there are smeared by 0.05 eV. A mode's diffusivity sums its couplings to the others by the heat flux, and we gave that sum's delta function a Gaussian's standard deviation of 0.39 meV, which is four spacings of the lower half of the modes. The modes have Bose–Einstein statistics, and the structure is frozen at every temperature. Anharmonicity, the long free paths of sound waves, any electrons' heat and a film's interfaces are left out.", "known_error": "It usually reads low, and it failed its check on changes. For about 35 chalcogenide glasses and films at room temperature, it gave a median of about 0.75 of the measured value, and 0.6 to 1.15 for eight in ten. Most bulk selenides read about 0.7, as did Ge₂Sb₂Te₅, the best-measured film, while one laboratory's films and two Te-rich glasses mostly read high. It followed the changes among bulk Ge–Ga–Se glasses, but among like tellurides it did worse than assuming none. Other temperatures are unchecked, and many such glasses soften or crystallise below 600 K.", "at_300_k_w_per_m_k": 0.106, "along_x_y_and_z_at_300_k_w_per_m_k": [0.128, 0.0974, 0.0938], "by_temperature_w_per_m_k": {"100 K": 0.0978, "150 K": 0.102, "200 K": 0.104, "250 K": 0.106, "300 K": 0.106, "400 K": 0.107, "500 K": 0.108, "600 K": 0.108}}, "run_times": ["r²SCAN+rVV10 relaxation, perturbation theory and Allen–Feldman sums in our DFT code (100 atoms): 949 s on 16 vCPUs (AMD EPYC)."]}